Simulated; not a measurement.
{"series": "Pairs of H in oxygen vacancies in amorphous In–Ga–Zn oxide (In:Ga:Zn = 3:2:1)", "what_changes": "the site, named by the metals about the O that was taken out", "about": "These values are gathered from the members' own records, and the series may have further members that aren't given here. A pair of members is compared in the methods that have both. The methods disagree on it if two put it in opposite orders, each by more than any stated margin, and it's otherwise too close to tell if one is within that margin. Signs are counted likewise. A percentage is null where the mean size is within the margin. Agreement between methods doesn't show that they're right.", "quantities": [{"quantity": "the level (+2/0) from the conduction edge, in eV", "methods_and_checks": ["Plane-wave PAW DFT, in periodic amorphous cells of about 72 metal atoms that a learned potential quenched and r²SCAN relaxed. r²SCAN found the structures, and the hybrids are single points there. DD-PBE0 has 1/ε∞ of exact exchange, and HISS is a double range-separated hybrid. \"HSE06, relaxed\" is no single point, but has each structure converged again in HSE06. At each charge DFT relaxed starting structures about the site, and for a full shell that stayed there a learned potential proposed more. The lowest form at the site was taken, which needn't be the lowest in the cell. Where hops were searched, it then settled, step by step, into any lower minimum that it reaches with its electrons kept, either over less than 0.2 eV or, if that minimum is no hop away, by a way no higher than its lowest hop. Values are for the settled form unless they say otherwise. At charge 0 only forms with both H on metals were searched, and others may lie lower. At +2, which was searched less widely, the pair is H₂, or one H on metal with a hydroxyl near it. A formation energy has the Fermi level at the conduction edge, counts O from ½O₂ and H from ½H₂ at rest, and has Kumagai and Oba's correction for a charge's images. A level (q/q′) is the Fermi level at which those charges tie. Levels are counted from the same method's conduction edge in the perfect cell, with its atoms at rest, so a negative one is in the gap and a positive one in the band. A site that has no such form, as one that traps nothing, has no value. From each method's conduction edge, 29 levels lay on average 0.57 eV higher in r²SCAN than in the RPA with G₀W₀'s edge, and 0.40 higher in HSE06 (19 and 14% of G₀W₀'s gap). DD-PBE0's and HISS's differed from the RPA's by 2 and 5% of it (root mean squares), though their gaps are 17% wider. In a larger sample r²SCAN's offset from the RPA was about 60% greater in Ga₂O₃ than in In-rich films, and HSE06's 35% (from seven and eight levels), so both probably understate a fall in levels with Ga. Shallow forms may ionise in a larger cell, and are commonest in films with little Ga. We found no measured thermodynamic level or formation energy of this defect in an amorphous film, so those and their trends with composition are unchecked. HSE06's gap of amorphous InGaZnO₄ is 21% under measured ones, and DD-PBE0's and HISS's are 8 to 9% over."], "members": [{"member": "cell 1, site 157 (In2GaZn)", "r²SCAN": 0.73, "HSE06": 0.57, "DD-PBE0": 0.2, "HISS": 0.21, "HSE06, relaxed": 0.52}, {"member": "cell 2, site 82 (In2Zn)", "r²SCAN": 1.0, "HSE06": 0.86, "DD-PBE0": 0.48, "HISS": 0.5, "HSE06, relaxed": 0.84}, {"member": "cell 3, site 141 (In2GaZn)", "r²SCAN": 0.72, "HSE06": 0.64, "DD-PBE0": 0.29, "HISS": 0.36, "HSE06, relaxed": 0.61}, {"member": "cell 4, site 122 (In3Ga)", "r²SCAN": 1.27, "HSE06": 1.11, "DD-PBE0": 0.74, "HISS": 0.72, "HSE06, relaxed": 1.06}, {"member": "cell 5, site 73 (In2Ga)", "r²SCAN": 0.93, "HSE06": 0.81, "DD-PBE0": 0.45, "HISS": 0.48, "HSE06, relaxed": 0.79}, {"member": "cell 6, site 150 (InGaZn)", "r²SCAN": 0.81, "HSE06": 0.71, "DD-PBE0": 0.35, "HISS": 0.4, "HSE06, relaxed": 0.65}, {"member": "cell 7, site 80 (In2Ga2)", "r²SCAN": 0.74, "HSE06": 0.63, "DD-PBE0": 0.26, "HISS": 0.28, "HSE06, relaxed": 0.57}, {"member": "cell 8, site 126 (InGa2)", "r²SCAN": 0.77, "HSE06": 0.64, "DD-PBE0": 0.26, "HISS": 0.26, "HSE06, relaxed": 0.59}], "agreement": {"margin": 0.05, "all methods": {"on_each_member's_sign": {"agree": 8, "disagree": 0}, "on_each_pair's_order": {"agree": 19, "disagree": 0, "too_close_to_tell": 9}}, "HSE06 against r²SCAN": {"on_each_member's_sign": {"agree": 8, "disagree": 0}, "on_each_pair's_order": {"agree": 20, "disagree": 0, "too_close_to_tell": 8}, "mean_difference": -0.125, "mean_absolute_difference_as_percent_of_the_mean_size": 14.3, "mean_absolute_difference_in_changes_between_members_as_percent_of_their_mean_size": 16.5}, "DD-PBE0 against r²SCAN": {"on_each_member's_sign": {"agree": 8, "disagree": 0}, "on_each_pair's_order": {"agree": 20, "disagree": 0, "too_close_to_tell": 8}, "mean_difference": -0.493, "mean_absolute_difference_as_percent_of_the_mean_size": 56.5, "mean_absolute_difference_in_changes_between_members_as_percent_of_their_mean_size": 20.7}, "HISS against r²SCAN": {"on_each_member's_sign": {"agree": 8, "disagree": 0}, "on_each_pair's_order": {"agree": 19, "disagree": 0, "too_close_to_tell": 9}, "mean_difference": -0.47, "mean_absolute_difference_as_percent_of_the_mean_size": 53.9, "mean_absolute_difference_in_changes_between_members_as_percent_of_their_mean_size": 36.1}, "HSE06, relaxed against r²SCAN": {"on_each_member's_sign": {"agree": 8, "disagree": 0}, "on_each_pair's_order": {"agree": 19, "disagree": 0, "too_close_to_tell": 9}, "mean_difference": -0.168, "mean_absolute_difference_as_percent_of_the_mean_size": 19.2, "mean_absolute_difference_in_changes_between_members_as_percent_of_their_mean_size": 19.3}}}, {"quantity": "the level (+2/0) from the conduction edge once each charge has made the most downhill of its lowest few hops, if any, in eV", "methods_and_checks": ["Plane-wave PAW DFT, in periodic amorphous cells of about 72 metal atoms that a learned potential quenched and r²SCAN relaxed. r²SCAN found the structures, and the hybrids are single points there. DD-PBE0 has 1/ε∞ of exact exchange, and HISS is a double range-separated hybrid. \"HSE06, relaxed\" is no single point, but has each structure converged again in HSE06. At each charge DFT relaxed starting structures about the site, and for a full shell that stayed there a learned potential proposed more. The lowest form at the site was taken, which needn't be the lowest in the cell. Where hops were searched, it then settled, step by step, into any lower minimum that it reaches with its electrons kept, either over less than 0.2 eV or, if that minimum is no hop away, by a way no higher than its lowest hop. Values are for the settled form unless they say otherwise. At charge 0 only forms with both H on metals were searched, and others may lie lower. At +2, which was searched less widely, the pair is H₂, or one H on metal with a hydroxyl near it. A formation energy has the Fermi level at the conduction edge, counts O from ½O₂ and H from ½H₂ at rest, and has Kumagai and Oba's correction for a charge's images. A level (q/q′) is the Fermi level at which those charges tie. Levels are counted from the same method's conduction edge in the perfect cell, with its atoms at rest, so a negative one is in the gap and a positive one in the band. A site that has no such form, as one that traps nothing, has no value. From each method's conduction edge, 29 levels lay on average 0.57 eV higher in r²SCAN than in the RPA with G₀W₀'s edge, and 0.40 higher in HSE06 (19 and 14% of G₀W₀'s gap). DD-PBE0's and HISS's differed from the RPA's by 2 and 5% of it (root mean squares), though their gaps are 17% wider. In a larger sample r²SCAN's offset from the RPA was about 60% greater in Ga₂O₃ than in In-rich films, and HSE06's 35% (from seven and eight levels), so both probably understate a fall in levels with Ga. Shallow forms may ionise in a larger cell, and are commonest in films with little Ga. We found no measured thermodynamic level or formation energy of this defect in an amorphous film, so those and their trends with composition are unchecked. HSE06's gap of amorphous InGaZnO₄ is 21% under measured ones, and DD-PBE0's and HISS's are 8 to 9% over."], "members": [{"member": "cell 1, site 157 (In2GaZn)", "r²SCAN": 0.61, "HSE06": 0.41, "DD-PBE0": 0.05, "HISS": 0.11}, {"member": "cell 2, site 82 (In2Zn)", "r²SCAN": 0.67, "HSE06": 0.52, "DD-PBE0": 0.16, "HISS": 0.25, "HSE06, relaxed": 0.5}, {"member": "cell 3, site 141 (In2GaZn)", "r²SCAN": 0.72, "HSE06": 0.64, "DD-PBE0": 0.29, "HISS": 0.36, "HSE06, relaxed": 0.61}, {"member": "cell 4, site 122 (In3Ga)", "r²SCAN": 1.27, "HSE06": 1.11, "DD-PBE0": 0.74, "HISS": 0.72, "HSE06, relaxed": 1.06}, {"member": "cell 5, site 73 (In2Ga)", "r²SCAN": 0.93, "HSE06": 0.81, "DD-PBE0": 0.45, "HISS": 0.48, "HSE06, relaxed": 0.79}, {"member": "cell 6, site 150 (InGaZn)", "r²SCAN": 0.81, "HSE06": 0.71, "DD-PBE0": 0.35, "HISS": 0.4, "HSE06, relaxed": 0.65}, {"member": "cell 7, site 80 (In2Ga2)", "r²SCAN": 0.51, "HSE06": 0.33, "DD-PBE0": -0.02, "HISS": 0.06, "HSE06, relaxed": 0.29}, {"member": "cell 8, site 126 (InGa2)", "r²SCAN": 0.77, "HSE06": 0.64, "DD-PBE0": 0.26, "HISS": 0.26, "HSE06, relaxed": 0.59}], "agreement": {"margin": 0.05, "all methods": {"on_each_member's_sign": {"agree": 6, "disagree": 0, "too_close_to_tell": 2}, "on_each_pair's_order": {"agree": 22, "disagree": 0, "too_close_to_tell": 6}}, "HSE06 against r²SCAN": {"on_each_member's_sign": {"agree": 8, "disagree": 0}, "on_each_pair's_order": {"agree": 25, "disagree": 0, "too_close_to_tell": 3}, "mean_difference": -0.14, "mean_absolute_difference_as_percent_of_the_mean_size": 17.8, "mean_absolute_difference_in_changes_between_members_as_percent_of_their_mean_size": 18.7}, "DD-PBE0 against r²SCAN": {"on_each_member's_sign": {"agree": 6, "disagree": 0, "too_close_to_tell": 2}, "on_each_pair's_order": {"agree": 25, "disagree": 0, "too_close_to_tell": 3}, "mean_difference": -0.501, "mean_absolute_difference_as_percent_of_the_mean_size": 63.8, "mean_absolute_difference_in_changes_between_members_as_percent_of_their_mean_size": 19.1}, "HISS against r²SCAN": {"on_each_member's_sign": {"agree": 8, "disagree": 0}, "on_each_pair's_order": {"agree": 22, "disagree": 0, "too_close_to_tell": 6}, "mean_difference": -0.456, "mean_absolute_difference_as_percent_of_the_mean_size": 58.0, "mean_absolute_difference_in_changes_between_members_as_percent_of_their_mean_size": 28.0}, "HSE06, relaxed against r²SCAN": {"on_each_member's_sign": {"agree": 7, "disagree": 0}, "on_each_pair's_order": {"agree": 17, "disagree": 0, "too_close_to_tell": 4}, "mean_difference": -0.17, "mean_absolute_difference_as_percent_of_the_mean_size": 21.0, "mean_absolute_difference_in_changes_between_members_as_percent_of_their_mean_size": 17.0}}}, {"quantity": "the formation energy at charge +2, in eV", "methods_and_checks": ["Plane-wave PAW DFT, in periodic amorphous cells of about 72 metal atoms that a learned potential quenched and r²SCAN relaxed. r²SCAN found the structures, and the hybrids are single points there. DD-PBE0 has 1/ε∞ of exact exchange, and HISS is a double range-separated hybrid. \"HSE06, relaxed\" is no single point, but has each structure converged again in HSE06. At each charge DFT relaxed starting structures about the site, and for a full shell that stayed there a learned potential proposed more. The lowest form at the site was taken, which needn't be the lowest in the cell. Where hops were searched, it then settled, step by step, into any lower minimum that it reaches with its electrons kept, either over less than 0.2 eV or, if that minimum is no hop away, by a way no higher than its lowest hop. Values are for the settled form unless they say otherwise. At charge 0 only forms with both H on metals were searched, and others may lie lower. At +2, which was searched less widely, the pair is H₂, or one H on metal with a hydroxyl near it. A formation energy has the Fermi level at the conduction edge, counts O from ½O₂ and H from ½H₂ at rest, and has Kumagai and Oba's correction for a charge's images. A level (q/q′) is the Fermi level at which those charges tie. Levels are counted from the same method's conduction edge in the perfect cell, with its atoms at rest, so a negative one is in the gap and a positive one in the band. A site that has no such form, as one that traps nothing, has no value. From each method's conduction edge, 29 levels lay on average 0.57 eV higher in r²SCAN than in the RPA with G₀W₀'s edge, and 0.40 higher in HSE06 (19 and 14% of G₀W₀'s gap). DD-PBE0's and HISS's differed from the RPA's by 2 and 5% of it (root mean squares), though their gaps are 17% wider. In a larger sample r²SCAN's offset from the RPA was about 60% greater in Ga₂O₃ than in In-rich films, and HSE06's 35% (from seven and eight levels), so both probably understate a fall in levels with Ga. Shallow forms may ionise in a larger cell, and are commonest in films with little Ga. We found no measured thermodynamic level or formation energy of this defect in an amorphous film, so those and their trends with composition are unchecked. HSE06's gap of amorphous InGaZnO₄ is 21% under measured ones, and DD-PBE0's and HISS's are 8 to 9% over."], "members": [{"member": "cell 1, site 157 (In2GaZn)", "r²SCAN": 2.44, "HSE06": 2.54, "DD-PBE0": 3.26, "HISS": 3.36, "HSE06, relaxed": 2.65}, {"member": "cell 2, site 82 (In2Zn)", "r²SCAN": 1.44, "HSE06": 1.65, "DD-PBE0": 2.41, "HISS": 2.63, "HSE06, relaxed": 1.7}, {"member": "cell 3, site 141 (In2GaZn)", "r²SCAN": 2.9, "HSE06": 2.97, "DD-PBE0": 3.71, "HISS": 3.85, "HSE06, relaxed": 3.05}, {"member": "cell 4, site 122 (In3Ga)", "r²SCAN": 1.98, "HSE06": 2.17, "DD-PBE0": 2.93, "HISS": 3.28, "HSE06, relaxed": 2.29}, {"member": "cell 5, site 73 (In2Ga)", "r²SCAN": 2.39, "HSE06": 2.5, "DD-PBE0": 3.23, "HISS": 3.41, "HSE06, relaxed": 2.52}, {"member": "cell 6, site 150 (InGaZn)", "r²SCAN": 2.27, "HSE06": 2.4, "DD-PBE0": 3.14, "HISS": 3.28, "HSE06, relaxed": 2.52}, {"member": "cell 7, site 80 (In2Ga2)", "r²SCAN": 2.67, "HSE06": 2.86, "DD-PBE0": 3.61, "HISS": 3.9, "HSE06, relaxed": 2.95}, {"member": "cell 8, site 126 (InGa2)", "r²SCAN": 2.19, "HSE06": 2.31, "DD-PBE0": 3.04, "HISS": 3.11, "HSE06, relaxed": 2.39}], "agreement": {"margin": 0.05, "all methods": {"on_each_member's_sign": {"agree": 8, "disagree": 0}, "on_each_pair's_order": {"agree": 23, "disagree": 1, "too_close_to_tell": 4}}, "HSE06 against r²SCAN": {"on_each_member's_sign": {"agree": 8, "disagree": 0}, "on_each_pair's_order": {"agree": 27, "disagree": 0, "too_close_to_tell": 1}, "mean_difference": 0.14, "mean_absolute_difference_as_percent_of_the_mean_size": 6.1, "mean_absolute_difference_in_changes_between_members_as_percent_of_their_mean_size": 11.6}, "DD-PBE0 against r²SCAN": {"on_each_member's_sign": {"agree": 8, "disagree": 0}, "on_each_pair's_order": {"agree": 27, "disagree": 0, "too_close_to_tell": 1}, "mean_difference": 0.881, "mean_absolute_difference_as_percent_of_the_mean_size": 38.6, "mean_absolute_difference_in_changes_between_members_as_percent_of_their_mean_size": 14.4}, "HISS against r²SCAN": {"on_each_member's_sign": {"agree": 8, "disagree": 0}, "on_each_pair's_order": {"agree": 24, "disagree": 1, "too_close_to_tell": 3}, "mean_difference": 1.07, "mean_absolute_difference_as_percent_of_the_mean_size": 46.7, "mean_absolute_difference_in_changes_between_members_as_percent_of_their_mean_size": 34.0}, "HSE06, relaxed against r²SCAN": {"on_each_member's_sign": {"agree": 8, "disagree": 0}, "on_each_pair's_order": {"agree": 26, "disagree": 0, "too_close_to_tell": 2}, "mean_difference": 0.224, "mean_absolute_difference_as_percent_of_the_mean_size": 9.8, "mean_absolute_difference_in_changes_between_members_as_percent_of_their_mean_size": 14.6}}}, {"quantity": "the formation energy at charge 0, in eV", "methods_and_checks": ["Plane-wave PAW DFT, in periodic amorphous cells of about 72 metal atoms that a learned potential quenched and r²SCAN relaxed. r²SCAN found the structures, and the hybrids are single points there. DD-PBE0 has 1/ε∞ of exact exchange, and HISS is a double range-separated hybrid. \"HSE06, relaxed\" is no single point, but has each structure converged again in HSE06. At each charge DFT relaxed starting structures about the site, and for a full shell that stayed there a learned potential proposed more. The lowest form at the site was taken, which needn't be the lowest in the cell. Where hops were searched, it then settled, step by step, into any lower minimum that it reaches with its electrons kept, either over less than 0.2 eV or, if that minimum is no hop away, by a way no higher than its lowest hop. Values are for the settled form unless they say otherwise. At charge 0 only forms with both H on metals were searched, and others may lie lower. At +2, which was searched less widely, the pair is H₂, or one H on metal with a hydroxyl near it. A formation energy has the Fermi level at the conduction edge, counts O from ½O₂ and H from ½H₂ at rest, and has Kumagai and Oba's correction for a charge's images. A level (q/q′) is the Fermi level at which those charges tie. Levels are counted from the same method's conduction edge in the perfect cell, with its atoms at rest, so a negative one is in the gap and a positive one in the band. A site that has no such form, as one that traps nothing, has no value. From each method's conduction edge, 29 levels lay on average 0.57 eV higher in r²SCAN than in the RPA with G₀W₀'s edge, and 0.40 higher in HSE06 (19 and 14% of G₀W₀'s gap). DD-PBE0's and HISS's differed from the RPA's by 2 and 5% of it (root mean squares), though their gaps are 17% wider. In a larger sample r²SCAN's offset from the RPA was about 60% greater in Ga₂O₃ than in In-rich films, and HSE06's 35% (from seven and eight levels), so both probably understate a fall in levels with Ga. Shallow forms may ionise in a larger cell, and are commonest in films with little Ga. We found no measured thermodynamic level or formation energy of this defect in an amorphous film, so those and their trends with composition are unchecked. HSE06's gap of amorphous InGaZnO₄ is 21% under measured ones, and DD-PBE0's and HISS's are 8 to 9% over."], "members": [{"member": "cell 1, site 157 (In2GaZn)", "r²SCAN": 3.89, "HSE06": 3.67, "DD-PBE0": 3.66, "HISS": 3.79, "HSE06, relaxed": 3.69}, {"member": "cell 2, site 82 (In2Zn)", "r²SCAN": 3.44, "HSE06": 3.37, "DD-PBE0": 3.38, "HISS": 3.63, "HSE06, relaxed": 3.37}, {"member": "cell 3, site 141 (In2GaZn)", "r²SCAN": 4.33, "HSE06": 4.26, "DD-PBE0": 4.28, "HISS": 4.58, "HSE06, relaxed": 4.27}, {"member": "cell 4, site 122 (In3Ga)", "r²SCAN": 4.52, "HSE06": 4.38, "DD-PBE0": 4.41, "HISS": 4.73, "HSE06, relaxed": 4.41}, {"member": "cell 5, site 73 (In2Ga)", "r²SCAN": 4.24, "HSE06": 4.12, "DD-PBE0": 4.13, "HISS": 4.37, "HSE06, relaxed": 4.1}, {"member": "cell 6, site 150 (InGaZn)", "r²SCAN": 3.89, "HSE06": 3.82, "DD-PBE0": 3.83, "HISS": 4.07, "HSE06, relaxed": 3.83}, {"member": "cell 7, site 80 (In2Ga2)", "r²SCAN": 4.16, "HSE06": 4.12, "DD-PBE0": 4.14, "HISS": 4.45, "HSE06, relaxed": 4.08}, {"member": "cell 8, site 126 (InGa2)", "r²SCAN": 3.73, "HSE06": 3.58, "DD-PBE0": 3.56, "HISS": 3.63, "HSE06, relaxed": 3.58}], "agreement": {"margin": 0.05, "all methods": {"on_each_member's_sign": {"agree": 8, "disagree": 0}, "on_each_pair's_order": {"agree": 25, "disagree": 1, "too_close_to_tell": 2}}, "HSE06 against r²SCAN": {"on_each_member's_sign": {"agree": 8, "disagree": 0}, "on_each_pair's_order": {"agree": 26, "disagree": 0, "too_close_to_tell": 2}, "mean_difference": -0.11, "mean_absolute_difference_as_percent_of_the_mean_size": 2.7, "mean_absolute_difference_in_changes_between_members_as_percent_of_their_mean_size": 16.2}, "DD-PBE0 against r²SCAN": {"on_each_member's_sign": {"agree": 8, "disagree": 0}, "on_each_pair's_order": {"agree": 26, "disagree": 0, "too_close_to_tell": 2}, "mean_difference": -0.101, "mean_absolute_difference_as_percent_of_the_mean_size": 2.5, "mean_absolute_difference_in_changes_between_members_as_percent_of_their_mean_size": 19.1}, "HISS against r²SCAN": {"on_each_member's_sign": {"agree": 8, "disagree": 0}, "on_each_pair's_order": {"agree": 25, "disagree": 1, "too_close_to_tell": 2}, "mean_difference": 0.131, "mean_absolute_difference_as_percent_of_the_mean_size": 4.5, "mean_absolute_difference_in_changes_between_members_as_percent_of_their_mean_size": 39.8}, "HSE06, relaxed against r²SCAN": {"on_each_member's_sign": {"agree": 8, "disagree": 0}, "on_each_pair's_order": {"agree": 26, "disagree": 0, "too_close_to_tell": 2}, "mean_difference": -0.109, "mean_absolute_difference_as_percent_of_the_mean_size": 2.7, "mean_absolute_difference_in_changes_between_members_as_percent_of_their_mean_size": 14.1}}}, {"quantity": "the energy of filling the same site's vacancy from H₂, from charge 0 to 0, for each H and with electrons at the conduction edge, in eV", "methods_and_checks": ["Plane-wave PAW DFT, in periodic amorphous cells of about 72 metal atoms that a learned potential quenched and r²SCAN relaxed. r²SCAN found the structures, and the hybrids are single points there. DD-PBE0 has 1/ε∞ of exact exchange, and HISS is a double range-separated hybrid. \"HSE06, relaxed\" is no single point, but has each structure converged again in HSE06. At each charge DFT relaxed starting structures about the site, and for a full shell that stayed there a learned potential proposed more. The lowest form at the site was taken, which needn't be the lowest in the cell. Where hops were searched, it then settled, step by step, into any lower minimum that it reaches with its electrons kept, either over less than 0.2 eV or, if that minimum is no hop away, by a way no higher than its lowest hop. Values are for the settled form unless they say otherwise. At charge 0 only forms with both H on metals were searched, and others may lie lower. At +2, which was searched less widely, the pair is H₂, or one H on metal with a hydroxyl near it. A formation energy has the Fermi level at the conduction edge, counts O from ½O₂ and H from ½H₂ at rest, and has Kumagai and Oba's correction for a charge's images. A level (q/q′) is the Fermi level at which those charges tie. Levels are counted from the same method's conduction edge in the perfect cell, with its atoms at rest, so a negative one is in the gap and a positive one in the band. A site that has no such form, as one that traps nothing, has no value. From each method's conduction edge, 29 levels lay on average 0.57 eV higher in r²SCAN than in the RPA with G₀W₀'s edge, and 0.40 higher in HSE06 (19 and 14% of G₀W₀'s gap). DD-PBE0's and HISS's differed from the RPA's by 2 and 5% of it (root mean squares), though their gaps are 17% wider. In a larger sample r²SCAN's offset from the RPA was about 60% greater in Ga₂O₃ than in In-rich films, and HSE06's 35% (from seven and eight levels), so both probably understate a fall in levels with Ga. Shallow forms may ionise in a larger cell, and are commonest in films with little Ga. We found no measured thermodynamic level or formation energy of this defect in an amorphous film, so those and their trends with composition are unchecked. HSE06's gap of amorphous InGaZnO₄ is 21% under measured ones, and DD-PBE0's and HISS's are 8 to 9% over."], "members": [{"member": "cell 1, site 157 (In2GaZn)", "r²SCAN": -0.2, "HSE06": -0.19, "DD-PBE0": -0.22, "HISS": -0.34, "HSE06, relaxed": -0.19}, {"member": "cell 2, site 82 (In2Zn)", "r²SCAN": 0.32, "HSE06": 0.38, "DD-PBE0": 0.37, "HISS": 0.32, "HSE06, relaxed": 0.39}, {"member": "cell 3, site 141 (In2GaZn)", "r²SCAN": 0.17, "HSE06": 0.24, "DD-PBE0": 0.22, "HISS": 0.12, "HSE06, relaxed": 0.23}, {"member": "cell 4, site 122 (In3Ga)", "note": "The bare vacancy is shallow in r²SCAN.", "r²SCAN": 0.34, "HSE06": 0.35, "DD-PBE0": 0.32, "HISS": 0.21, "HSE06, relaxed": 0.36}, {"member": "cell 5, site 73 (In2Ga)", "r²SCAN": 0.3, "HSE06": 0.33, "DD-PBE0": 0.31, "HISS": 0.21, "HSE06, relaxed": 0.33}, {"member": "cell 6, site 150 (InGaZn)", "r²SCAN": 0.08, "HSE06": 0.13, "DD-PBE0": 0.11, "HISS": 0.02, "HSE06, relaxed": 0.13}, {"member": "cell 7, site 80 (In2Ga2)", "r²SCAN": 0.12, "HSE06": 0.16, "DD-PBE0": 0.14, "HISS": 0.08, "HSE06, relaxed": 0.16}, {"member": "cell 8, site 126 (InGa2)", "r²SCAN": -0.26, "HSE06": -0.25, "DD-PBE0": -0.27, "HISS": -0.41, "HSE06, relaxed": -0.24}], "agreement": {"margin": 0.05, "all methods": {"on_each_member's_sign": {"agree": 7, "disagree": 0, "too_close_to_tell": 1}, "on_each_pair's_order": {"agree": 22, "disagree": 0, "too_close_to_tell": 6}}, "HSE06 against r²SCAN": {"on_each_member's_sign": {"agree": 8, "disagree": 0}, "on_each_pair's_order": {"agree": 23, "disagree": 0, "too_close_to_tell": 5}, "mean_difference": 0.035, "mean_absolute_difference_as_percent_of_the_mean_size": 15.6, "mean_absolute_difference_in_changes_between_members_as_percent_of_their_mean_size": 10.7}, "DD-PBE0 against r²SCAN": {"on_each_member's_sign": {"agree": 8, "disagree": 0}, "on_each_pair's_order": {"agree": 22, "disagree": 0, "too_close_to_tell": 6}, "mean_difference": 0.0137, "mean_absolute_difference_as_percent_of_the_mean_size": 11.7, "mean_absolute_difference_in_changes_between_members_as_percent_of_their_mean_size": 12.9}, "HISS against r²SCAN": {"on_each_member's_sign": {"agree": 7, "disagree": 0, "too_close_to_tell": 1}, "on_each_pair's_order": {"agree": 23, "disagree": 0, "too_close_to_tell": 5}, "mean_difference": -0.0825, "mean_absolute_difference_as_percent_of_the_mean_size": 36.9, "mean_absolute_difference_in_changes_between_members_as_percent_of_their_mean_size": 24.2}, "HSE06, relaxed against r²SCAN": {"on_each_member's_sign": {"agree": 8, "disagree": 0}, "on_each_pair's_order": {"agree": 22, "disagree": 0, "too_close_to_tell": 6}, "mean_difference": 0.0375, "mean_absolute_difference_as_percent_of_the_mean_size": 16.8, "mean_absolute_difference_in_changes_between_members_as_percent_of_their_mean_size": 9.6}}}, {"quantity": "the energy of filling the same site's vacancy from H₂, from charge +2 to 0, for each H and with electrons at the conduction edge, in eV", "methods_and_checks": ["Plane-wave PAW DFT, in periodic amorphous cells of about 72 metal atoms that a learned potential quenched and r²SCAN relaxed. r²SCAN found the structures, and the hybrids are single points there. DD-PBE0 has 1/ε∞ of exact exchange, and HISS is a double range-separated hybrid. \"HSE06, relaxed\" is no single point, but has each structure converged again in HSE06. At each charge DFT relaxed starting structures about the site, and for a full shell that stayed there a learned potential proposed more. The lowest form at the site was taken, which needn't be the lowest in the cell. Where hops were searched, it then settled, step by step, into any lower minimum that it reaches with its electrons kept, either over less than 0.2 eV or, if that minimum is no hop away, by a way no higher than its lowest hop. Values are for the settled form unless they say otherwise. At charge 0 only forms with both H on metals were searched, and others may lie lower. At +2, which was searched less widely, the pair is H₂, or one H on metal with a hydroxyl near it. A formation energy has the Fermi level at the conduction edge, counts O from ½O₂ and H from ½H₂ at rest, and has Kumagai and Oba's correction for a charge's images. A level (q/q′) is the Fermi level at which those charges tie. Levels are counted from the same method's conduction edge in the perfect cell, with its atoms at rest, so a negative one is in the gap and a positive one in the band. A site that has no such form, as one that traps nothing, has no value. From each method's conduction edge, 29 levels lay on average 0.57 eV higher in r²SCAN than in the RPA with G₀W₀'s edge, and 0.40 higher in HSE06 (19 and 14% of G₀W₀'s gap). DD-PBE0's and HISS's differed from the RPA's by 2 and 5% of it (root mean squares), though their gaps are 17% wider. In a larger sample r²SCAN's offset from the RPA was about 60% greater in Ga₂O₃ than in In-rich films, and HSE06's 35% (from seven and eight levels), so both probably understate a fall in levels with Ga. Shallow forms may ionise in a larger cell, and are commonest in films with little Ga. We found no measured thermodynamic level or formation energy of this defect in an amorphous film, so those and their trends with composition are unchecked. HSE06's gap of amorphous InGaZnO₄ is 21% under measured ones, and DD-PBE0's and HISS's are 8 to 9% over."], "members": [{"member": "cell 1, site 157 (In2GaZn)", "r²SCAN": -0.03, "HSE06": -0.19, "DD-PBE0": -0.57, "HISS": -0.63, "HSE06, relaxed": -0.23}, {"member": "cell 2, site 82 (In2Zn)", "r²SCAN": 0.53, "HSE06": 0.43, "DD-PBE0": 0.06, "HISS": 0.09, "HSE06, relaxed": 0.4}, {"member": "cell 3, site 141 (In2GaZn)", "r²SCAN": 0.34, "HSE06": 0.21, "DD-PBE0": -0.17, "HISS": -0.23, "HSE06, relaxed": 0.16}, {"member": "cell 4, site 122 (In3Ga)", "r²SCAN": 0.58, "HSE06": 0.42, "DD-PBE0": 0.05, "HISS": 0.02, "HSE06, relaxed": 0.39}, {"member": "cell 5, site 73 (In2Ga)", "r²SCAN": 0.77, "HSE06": 0.65, "DD-PBE0": 0.27, "HISS": 0.25, "HSE06, relaxed": 0.64}, {"member": "cell 6, site 150 (InGaZn)", "r²SCAN": 0.28, "HSE06": 0.15, "DD-PBE0": -0.24, "HISS": -0.31, "HSE06, relaxed": 0.1}, {"member": "cell 7, site 80 (In2Ga2)", "r²SCAN": 0.08, "HSE06": -0.05, "DD-PBE0": -0.43, "HISS": -0.52, "HSE06, relaxed": -0.08}, {"member": "cell 8, site 126 (InGa2)", "r²SCAN": 0.18, "HSE06": 0.07, "DD-PBE0": -0.3, "HISS": -0.28, "HSE06, relaxed": 0.03}], "agreement": {"margin": 0.05, "all methods": {"on_each_member's_sign": {"agree": 2, "disagree": 4, "too_close_to_tell": 2}, "on_each_pair's_order": {"agree": 25, "disagree": 0, "too_close_to_tell": 3}}, "HSE06 against r²SCAN": {"on_each_member's_sign": {"agree": 6, "disagree": 0, "too_close_to_tell": 2}, "on_each_pair's_order": {"agree": 27, "disagree": 0, "too_close_to_tell": 1}, "mean_difference": -0.13, "mean_absolute_difference_as_percent_of_the_mean_size": 37.3, "mean_absolute_difference_in_changes_between_members_as_percent_of_their_mean_size": 7.6}, "DD-PBE0 against r²SCAN": {"on_each_member's_sign": {"agree": 2, "disagree": 4, "too_close_to_tell": 2}, "on_each_pair's_order": {"agree": 27, "disagree": 0, "too_close_to_tell": 1}, "mean_difference": -0.507, "mean_absolute_difference_as_percent_of_the_mean_size": 145.5, "mean_absolute_difference_in_changes_between_members_as_percent_of_their_mean_size": 8.7}, "HISS against r²SCAN": {"on_each_member's_sign": {"agree": 2, "disagree": 4, "too_close_to_tell": 2}, "on_each_pair's_order": {"agree": 25, "disagree": 0, "too_close_to_tell": 3}, "mean_difference": -0.542, "mean_absolute_difference_as_percent_of_the_mean_size": 155.6, "mean_absolute_difference_in_changes_between_members_as_percent_of_their_mean_size": 22.1}, "HSE06, relaxed against r²SCAN": {"on_each_member's_sign": {"agree": 5, "disagree": 1, "too_close_to_tell": 2}, "on_each_pair's_order": {"agree": 27, "disagree": 0, "too_close_to_tell": 1}, "mean_difference": -0.165, "mean_absolute_difference_as_percent_of_the_mean_size": 47.3, "mean_absolute_difference_in_changes_between_members_as_percent_of_their_mean_size": 9.8}}}, {"quantity": "the barrier of the lowest hop found at charge 0 (H moves among the metals), in eV", "methods_and_checks": ["Plane-wave PAW DFT, in periodic amorphous cells of about 72 metal atoms that a learned potential quenched and r²SCAN relaxed. r²SCAN found the structures, and the hybrids are single points there. DD-PBE0 has 1/ε∞ of exact exchange, and HISS is a double range-separated hybrid. \"HSE06, relaxed\" is no single point, but has each structure converged again in HSE06. At each charge DFT relaxed starting structures about the site, and for a full shell that stayed there a learned potential proposed more. The lowest form at the site was taken, which needn't be the lowest in the cell. Where hops were searched, it then settled, step by step, into any lower minimum that it reaches with its electrons kept, either over less than 0.2 eV or, if that minimum is no hop away, by a way no higher than its lowest hop. Values are for the settled form unless they say otherwise. At charge 0 only forms with both H on metals were searched, and others may lie lower. At +2, which was searched less widely, the pair is H₂, or one H on metal with a hydroxyl near it. A hop moves an O or H by over 1.5 Å to another site, or changes what an H is bonded to. It keeps any trapped electrons at every minimum and saddle on its way, and in r²SCAN has a barrier back of at least 0.15 eV. Its barrier is r²SCAN's highest saddle over the start, with no zero-point energy or correction for images. Where it has several, those within 0.1 eV of that one were tested too, and some lower ones, as where its prefactor is large. Its rate adds the waiting time over any of them that lengthens the wait by a quarter or more in some method. An untested one may still be the slowest. A rate is along that one way, and counts no time in any minimum but the start. A hop's end may fall further. A single hop may be undone, so these aren't the activation energies of diffusion. A hop is a site's lowest of its sort in r²SCAN, even where the defect would sooner ionise. A site has no value where none of that sort was converged, and may have none where its search suggests a lower one, so those that have one needn't be typical. Nor has it one in a method in which the hop is shallow, with a filled level at its start or a counted saddle over the conduction edge or within 0.3 eV of it. Against the RPA at the same structures, 36 barriers of defects with H were on average 12% lower in r²SCAN, and 7 to 8% in HSE06 and DD-PBE0, while HISS's scattered by 12%. For 24 of bare vacancies, the root mean square difference was 5% in HSE06 and DD-PBE0, 10% in r²SCAN and 14% in HISS. Converged again in cells eight times as large, in r²SCAN at the lower cutoff, 61 barriers moved by 0.10 eV (root mean square; 12% of their mean), and most where the defect rearranges the film widely. Nine more had saddles whose filled level lay over r²SCAN's conduction edge or within 0.3 eV of it, and at least four of those ionised. Even with their electrons kept at the defect, the nine fell by 25% on average (17% in HSE06 at those structures), and two by over 75%. We found no measured barrier or rate that is known to be this defect's, so these values are unchecked. Models of films' anneals and transistors' drift that were built on like calculations have missed their tests against measurements."], "members": [{"member": "cell 1, site 157 (In2GaZn)", "note": "In r²SCAN it would probably ionise first.", "r²SCAN": 0.9, "HSE06": 0.97, "DD-PBE0": 0.99, "HISS": 1.1, "HSE06, relaxed": 0.98}, {"member": "cell 2, site 82 (In2Zn)", "r²SCAN": 0.43, "HSE06": 0.43, "DD-PBE0": 0.43, "HISS": 0.43, "HSE06, relaxed": 0.45}, {"member": "cell 3, site 141 (In2GaZn)", "r²SCAN": 0.29, "HSE06": 0.16, "DD-PBE0": 0.14, "HISS": 0.02, "HSE06, relaxed": 0.16}, {"member": "cell 5, site 73 (In2Ga)", "note": "In r²SCAN it would probably ionise first.", "r²SCAN": 0.96, "HSE06": 0.89, "DD-PBE0": 0.88, "HISS": 0.86, "HSE06, relaxed": 0.89}, {"member": "cell 6, site 150 (InGaZn)", "r²SCAN": 0.79, "HSE06": 0.81, "DD-PBE0": 0.83, "HISS": 0.99, "HSE06, relaxed": 0.78}, {"member": "cell 7, site 80 (In2Ga2)", "r²SCAN": 0.73, "HSE06": 0.77, "DD-PBE0": 0.78, "HISS": 0.86, "HSE06, relaxed": 0.79}, {"member": "cell 8, site 126 (InGa2)", "r²SCAN": 1.16, "HSE06": 1.11, "DD-PBE0": 1.09, "HSE06, relaxed": 1.11}]}, {"quantity": "the barrier of the lowest hop found at charge 0 (from two H on metals to H₂), in eV", "methods_and_checks": ["Plane-wave PAW DFT, in periodic amorphous cells of about 72 metal atoms that a learned potential quenched and r²SCAN relaxed. r²SCAN found the structures, and the hybrids are single points there. DD-PBE0 has 1/ε∞ of exact exchange, and HISS is a double range-separated hybrid. \"HSE06, relaxed\" is no single point, but has each structure converged again in HSE06. At each charge DFT relaxed starting structures about the site, and for a full shell that stayed there a learned potential proposed more. The lowest form at the site was taken, which needn't be the lowest in the cell. Where hops were searched, it then settled, step by step, into any lower minimum that it reaches with its electrons kept, either over less than 0.2 eV or, if that minimum is no hop away, by a way no higher than its lowest hop. Values are for the settled form unless they say otherwise. At charge 0 only forms with both H on metals were searched, and others may lie lower. At +2, which was searched less widely, the pair is H₂, or one H on metal with a hydroxyl near it. A hop moves an O or H by over 1.5 Å to another site, or changes what an H is bonded to. It keeps any trapped electrons at every minimum and saddle on its way, and in r²SCAN has a barrier back of at least 0.15 eV. Its barrier is r²SCAN's highest saddle over the start, with no zero-point energy or correction for images. Where it has several, those within 0.1 eV of that one were tested too, and some lower ones, as where its prefactor is large. Its rate adds the waiting time over any of them that lengthens the wait by a quarter or more in some method. An untested one may still be the slowest. A rate is along that one way, and counts no time in any minimum but the start. A hop's end may fall further. A single hop may be undone, so these aren't the activation energies of diffusion. A hop is a site's lowest of its sort in r²SCAN, even where the defect would sooner ionise. A site has no value where none of that sort was converged, and may have none where its search suggests a lower one, so those that have one needn't be typical. Nor has it one in a method in which the hop is shallow, with a filled level at its start or a counted saddle over the conduction edge or within 0.3 eV of it. Against the RPA at the same structures, 36 barriers of defects with H were on average 12% lower in r²SCAN, and 7 to 8% in HSE06 and DD-PBE0, while HISS's scattered by 12%. For 24 of bare vacancies, the root mean square difference was 5% in HSE06 and DD-PBE0, 10% in r²SCAN and 14% in HISS. Converged again in cells eight times as large, in r²SCAN at the lower cutoff, 61 barriers moved by 0.10 eV (root mean square; 12% of their mean), and most where the defect rearranges the film widely. Nine more had saddles whose filled level lay over r²SCAN's conduction edge or within 0.3 eV of it, and at least four of those ionised. Even with their electrons kept at the defect, the nine fell by 25% on average (17% in HSE06 at those structures), and two by over 75%. We found no measured barrier or rate that is known to be this defect's, so these values are unchecked. Models of films' anneals and transistors' drift that were built on like calculations have missed their tests against measurements."], "members": [{"member": "cell 1, site 157 (In2GaZn)", "note": "In r²SCAN it would probably ionise first.", "HSE06": 1.45, "DD-PBE0": 1.49, "HISS": 1.65, "HSE06, relaxed": 1.45}, {"member": "cell 2, site 82 (In2Zn)", "r²SCAN": 0.94, "HSE06": 0.98, "DD-PBE0": 1.0, "HISS": 1.06, "HSE06, relaxed": 0.99}, {"member": "cell 3, site 141 (In2GaZn)", "r²SCAN": 1.49, "HSE06": 1.58, "DD-PBE0": 1.63, "HISS": 1.87, "HSE06, relaxed": 1.59}, {"member": "cell 5, site 73 (In2Ga)", "note": "In r²SCAN it would probably ionise first.", "HSE06": 1.24, "DD-PBE0": 1.26, "HISS": 1.3, "HSE06, relaxed": 1.25}, {"member": "cell 6, site 150 (InGaZn)", "r²SCAN": 1.31, "HSE06": 1.28, "DD-PBE0": 1.31, "HISS": 1.42, "HSE06, relaxed": 1.3}, {"member": "cell 8, site 126 (InGa2)", "r²SCAN": 1.44, "HSE06": 1.47, "DD-PBE0": 1.51, "HISS": 1.74, "HSE06, relaxed": 1.47}], "agreement": {"margin": 0.05, "all methods": {"on_each_member's_sign": {"agree": 6, "disagree": 0}, "on_each_pair's_order": {"agree": 12, "disagree": 0, "too_close_to_tell": 3}}, "DD-PBE0 against HSE06": {"on_each_member's_sign": {"agree": 6, "disagree": 0}, "on_each_pair's_order": {"agree": 13, "disagree": 0, "too_close_to_tell": 2}, "mean_difference": 0.0333, "mean_absolute_difference_as_percent_of_the_mean_size": 2.5, "mean_absolute_difference_in_changes_between_members_as_percent_of_their_mean_size": 5.7}, "HISS against HSE06": {"on_each_member's_sign": {"agree": 6, "disagree": 0}, "on_each_pair's_order": {"agree": 13, "disagree": 0, "too_close_to_tell": 2}, "mean_difference": 0.173, "mean_absolute_difference_as_percent_of_the_mean_size": 13.0, "mean_absolute_difference_in_changes_between_members_as_percent_of_their_mean_size": 46.1}, "HSE06, relaxed against HSE06": {"on_each_member's_sign": {"agree": 6, "disagree": 0}, "on_each_pair's_order": {"agree": 13, "disagree": 0, "too_close_to_tell": 2}, "mean_difference": 0.00833, "mean_absolute_difference_as_percent_of_the_mean_size": 0.6, "mean_absolute_difference_in_changes_between_members_as_percent_of_their_mean_size": 3.4}, "r²SCAN against HSE06": {"on_each_member's_sign": {"agree": 4, "disagree": 0}, "on_each_pair's_order": {"agree": 5, "disagree": 0, "too_close_to_tell": 1}, "mean_difference": -0.0325, "mean_absolute_difference_as_percent_of_the_mean_size": 3.6, "mean_absolute_difference_in_changes_between_members_as_percent_of_their_mean_size": 18.6}}}, {"quantity": "the barrier of the lowest hop found at charge 0 (from two H on metals to one H on metal and a hydroxyl), in eV", "methods_and_checks": ["Plane-wave PAW DFT, in periodic amorphous cells of about 72 metal atoms that a learned potential quenched and r²SCAN relaxed. r²SCAN found the structures, and the hybrids are single points there. DD-PBE0 has 1/ε∞ of exact exchange, and HISS is a double range-separated hybrid. \"HSE06, relaxed\" is no single point, but has each structure converged again in HSE06. At each charge DFT relaxed starting structures about the site, and for a full shell that stayed there a learned potential proposed more. The lowest form at the site was taken, which needn't be the lowest in the cell. Where hops were searched, it then settled, step by step, into any lower minimum that it reaches with its electrons kept, either over less than 0.2 eV or, if that minimum is no hop away, by a way no higher than its lowest hop. Values are for the settled form unless they say otherwise. At charge 0 only forms with both H on metals were searched, and others may lie lower. At +2, which was searched less widely, the pair is H₂, or one H on metal with a hydroxyl near it. A hop moves an O or H by over 1.5 Å to another site, or changes what an H is bonded to. It keeps any trapped electrons at every minimum and saddle on its way, and in r²SCAN has a barrier back of at least 0.15 eV. Its barrier is r²SCAN's highest saddle over the start, with no zero-point energy or correction for images. Where it has several, those within 0.1 eV of that one were tested too, and some lower ones, as where its prefactor is large. Its rate adds the waiting time over any of them that lengthens the wait by a quarter or more in some method. An untested one may still be the slowest. A rate is along that one way, and counts no time in any minimum but the start. A hop's end may fall further. A single hop may be undone, so these aren't the activation energies of diffusion. A hop is a site's lowest of its sort in r²SCAN, even where the defect would sooner ionise. A site has no value where none of that sort was converged, and may have none where its search suggests a lower one, so those that have one needn't be typical. Nor has it one in a method in which the hop is shallow, with a filled level at its start or a counted saddle over the conduction edge or within 0.3 eV of it. Against the RPA at the same structures, 36 barriers of defects with H were on average 12% lower in r²SCAN, and 7 to 8% in HSE06 and DD-PBE0, while HISS's scattered by 12%. For 24 of bare vacancies, the root mean square difference was 5% in HSE06 and DD-PBE0, 10% in r²SCAN and 14% in HISS. Converged again in cells eight times as large, in r²SCAN at the lower cutoff, 61 barriers moved by 0.10 eV (root mean square; 12% of their mean), and most where the defect rearranges the film widely. Nine more had saddles whose filled level lay over r²SCAN's conduction edge or within 0.3 eV of it, and at least four of those ionised. Even with their electrons kept at the defect, the nine fell by 25% on average (17% in HSE06 at those structures), and two by over 75%. We found no measured barrier or rate that is known to be this defect's, so these values are unchecked. Models of films' anneals and transistors' drift that were built on like calculations have missed their tests against measurements."], "members": [{"member": "cell 1, site 157 (In2GaZn)", "note": "In r²SCAN it would probably ionise first.", "r²SCAN": 1.69, "HSE06": 1.89, "DD-PBE0": 1.93, "HISS": 2.19, "HSE06, relaxed": 1.89}, {"member": "cell 2, site 82 (In2Zn)", "r²SCAN": 0.61, "HSE06": 0.67, "DD-PBE0": 0.71, "HISS": 0.87, "HSE06, relaxed": 0.68}, {"member": "cell 5, site 73 (In2Ga)", "note": "In r²SCAN it would probably ionise first.", "r²SCAN": 1.75, "HSE06": 1.65, "DD-PBE0": 1.67, "HISS": 1.72, "HSE06, relaxed": 1.66}, {"member": "cell 6, site 150 (InGaZn)", "r²SCAN": 0.95, "HSE06": 0.93, "DD-PBE0": 0.96, "HISS": 1.16, "HSE06, relaxed": 0.95}, {"member": "cell 7, site 80 (In2Ga2)", "r²SCAN": 1.09, "HSE06": 1.06, "DD-PBE0": 1.06, "HISS": 1.13, "HSE06, relaxed": 1.09}, {"member": "cell 8, site 126 (InGa2)", "r²SCAN": 1.0, "HSE06": 1.09, "DD-PBE0": 1.13, "HISS": 1.38, "HSE06, relaxed": 1.09}], "agreement": {"margin": 0.05, "all methods": {"on_each_member's_sign": {"agree": 6, "disagree": 0}, "on_each_pair's_order": {"agree": 11, "disagree": 2, "too_close_to_tell": 2}}, "HSE06 against r²SCAN": {"on_each_member's_sign": {"agree": 6, "disagree": 0}, "on_each_pair's_order": {"agree": 12, "disagree": 1, "too_close_to_tell": 2}, "mean_difference": 0.0333, "mean_absolute_difference_as_percent_of_the_mean_size": 7.1, "mean_absolute_difference_in_changes_between_members_as_percent_of_their_mean_size": 24.2}, "DD-PBE0 against r²SCAN": {"on_each_member's_sign": {"agree": 6, "disagree": 0}, "on_each_pair's_order": {"agree": 12, "disagree": 2, "too_close_to_tell": 1}, "mean_difference": 0.0617, "mean_absolute_difference_as_percent_of_the_mean_size": 8.3, "mean_absolute_difference_in_changes_between_members_as_percent_of_their_mean_size": 27.1}, "HISS against r²SCAN": {"on_each_member's_sign": {"agree": 6, "disagree": 0}, "on_each_pair's_order": {"agree": 11, "disagree": 2, "too_close_to_tell": 2}, "mean_difference": 0.227, "mean_absolute_difference_as_percent_of_the_mean_size": 20.0, "mean_absolute_difference_in_changes_between_members_as_percent_of_their_mean_size": 46.4}, "HSE06, relaxed against r²SCAN": {"on_each_member's_sign": {"agree": 6, "disagree": 0}, "on_each_pair's_order": {"agree": 12, "disagree": 1, "too_close_to_tell": 2}, "mean_difference": 0.045, "mean_absolute_difference_as_percent_of_the_mean_size": 6.3, "mean_absolute_difference_in_changes_between_members_as_percent_of_their_mean_size": 22.3}}}]}